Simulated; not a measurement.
{"formula": "InSbSe", "space_group": "Pm", "property": "Seebeck coefficient against doping and temperature", "of": {"carriers": "electrons"}, "method": {"name": "Boltzmann equation at a constant relaxation time, on HSE06's bands with spin–orbit coupling, as our own script fitted them to its levels and r²SCAN's", "program": "The DFT code and BoltzTraP2 26.3.1"}, "notes": ["BoltzTraP2 interpolated the bands from 432 k-points that symmetry leaves distinct, and misses further points near the edges by about 1 meV.", "Each mass is that of one parabolic band with as many electrons and the same conductivity or Seebeck coefficient.", "The values without an axis are for grains of all orientations side by side. In so low a symmetry the axes are the conductivity's principal ones, which are found anew at each doping and temperature.", "While one sign of carrier conducts, the coefficient depends on how the relaxation time changes with energy, and not on its length. The second set of values has scattering in proportion to the density of states, which in doped crystals missed measurements by more, nearly always falling short, and sometimes had the wrong sign.", "Doping only moves the Fermi level in the static crystal's bands, which is crude at 10²¹ per cm³. Phonon drag and polarons are left out, and whether the crystal can be so doped or so heated isn't calculated.", "The remaining notes are on the crystal's structure and ground state.", "Without spin–orbit coupling, a narrow gap in r²SCAN+rVV10 of a compound of Sb, Te, Hg or Tl can be too wide as well as too narrow."], "caution": "Some of these results are doubtful; see the notes after them.", "structure": {"cell": {"a": 6.799, "b": 4.072, "c": 7.56, "beta": 106.9}, "sites": [["In", "1a", 0, 0, 0], ["In", "1b", 0.4662, 0.5, 0.0224], ["Sb", "1a", 0.2002, 0, 0.3854], ["Sb", "1b", 0.4986, 0.5, 0.401], ["Se", "1a", 0.5966, 0, 0.864], ["Se", "1b", 0.0806, 0.5, 0.8069]], "relaxed_in": "r²SCAN+rVV10", "starting_structure": "a calculated one from the Alexandria database"}, "values": {"net_doping_per_cm3": [1e+18, 1e+19, 1e+20, 1e+21], "seebeck_coefficient_microvolt_per_K": {"300 K": [-370, -180, -59, -39], "600 K": [-465, -272, -126, -72], "900 K": [-546, -352, -191, -98]}, "seebeck_coefficient_with_scattering_by_density_of_states_microvolt_per_K": {"300 K": [-330, -143, -5, -8], "600 K": [-405, -210, -39, -11], "900 K": [-453, -257, -78, -14]}, "seebeck_coefficient_by_axis_microvolt_per_K": {"best conducting": {"300 K": [-369, -179, -56, -46], "600 K": [-462, -268, -120, -83], "900 K": [-551, -357, -201, -110]}, "second": {"300 K": [-368, -177, -58, -31], "600 K": [-463, -270, -130, -59], "900 K": [-537, -343, -180, -83]}, "third": {"300 K": [-375, -186, -63, -39], "600 K": [-474, -281, -130, -72], "900 K": [-554, -359, -192, -97]}}, "conductivity_over_relaxation_time_1e18_per_ohm_m_s": {"300 K": [0.074, 0.76, 7.3, 53], "600 K": [0.074, 0.74, 7.0, 52], "900 K": [0.07, 0.69, 6.5, 49]}, "conductivity_over_relaxation_time_by_axis_1e18_per_ohm_m_s": {"best conducting": {"300 K": [0.087, 0.89, 8.5, 68], "600 K": [0.087, 0.87, 7.9, 68], "900 K": [0.08, 0.8, 7.5, 65]}, "second": {"300 K": [0.086, 0.88, 8.1, 53], "600 K": [0.085, 0.85, 7.8, 50], "900 K": [0.079, 0.79, 7.2, 47]}, "third": {"300 K": [0.048, 0.5, 5.4, 38], "600 K": [0.051, 0.52, 5.2, 37], "900 K": [0.05, 0.5, 4.8, 36]}}, "undoped_seebeck_coefficient_microvolt_per_K": {"900 K": -227}, "undoped_seebeck_coefficient_with_scattering_by_density_of_states_microvolt_per_K": {"900 K": -552}, "undoped_seebeck_coefficient_by_axis_microvolt_per_K": {"best conducting": {"900 K": -44}, "second": {"900 K": -312}, "third": {"900 K": -459}}, "undoped_conductivity_over_relaxation_time_1e18_per_ohm_m_s": {"900 K": 0.0016}, "undoped_conductivity_over_relaxation_time_by_axis_1e18_per_ohm_m_s": {"best conducting": {"900 K": 0.0021}, "second": {"900 K": 0.0017}, "third": {"900 K": 0.001}}, "undoped_carriers_of_each_sign_per_cm3": {"900 K": 1.5e+16}, "fermi_level_above_the_conduction_band_bottom_eV": {"300 K": [-0.05, 0.03, 0.2, 0.5], "600 K": [-0.15, -0.02, 0.18, 0.48], "900 K": [-0.28, -0.09, 0.13, 0.46]}, "conductivity_mass_in_electron_masses": {"300 K": [0.38, 0.37, 0.38, 0.53], "600 K": [0.38, 0.38, 0.4, 0.54], "900 K": [0.4, 0.41, 0.43, 0.57]}, "seebeck_mass_in_electron_masses": {"300 K": [0.38, 0.37, 0.43, 1.3], "600 K": [0.4, 0.41, 0.52, 1.2], "900 K": [0.5, 0.51, 0.64, 1.2]}, "highest_power_factor_over_relaxation_time_1e10_W_per_m_K2_s": {"300 K": 8.2, "600 K": 27, "900 K": 48}, "doping_at_that_power_factor_per_cm3": {"300 K": 1e+21, "600 K": 1e+21, "900 K": 9e+20}, "seebeck_coefficient_at_that_power_factor_microvolt_per_K": {"300 K": -39, "600 K": -74, "900 K": -103}, "with_a_coefficient_of_at_least_100_microvolt_per_K": {"highest_power_factor_over_relaxation_time_1e10_W_per_m_K2_s": {"300 K": 2.6, "600 K": 19}, "doping_at_that_power_factor_per_cm3": {"300 K": 2e+19, "600 K": 3e+20}, "seebeck_coefficient_at_that_power_factor_microvolt_per_K": {"300 K": -130, "600 K": -100}}, "gap_of_these_bands_eV": 1.3}, "ground_state": {"method": "r²SCAN+rVV10", "program": "dft", "energy_above_hull_meV_per_atom": 29, "magnetic_order": "none"}, "notes_on_the_results": {"notes": ["The bands are r²SCAN's, corrected by a fit to HSE06's own levels at 47 k-points. Near the edges the fit misses a point that is left out of it by about 2 meV, on average.", "The bands have a gap of 1.30 eV, against a gap of 1.04 eV in r²SCAN with spin–orbit coupling.", "Within 0.3 eV of their bottom, the conduction bands have minima at Γ (one valley) and at a point near k = (0, 0.32, 0) (2 valleys, with one spin, 0.22 eV higher). Here k is in the reciprocal axes of the conventional cell. Valleys with a barrier of under 15 meV between them count as one. Where the coupling parts the spins, a valley that is named for a point may lie beside it.", "The undoped values hang on the gap, and the coefficient above all on the assumption that electrons and holes have the same relaxation time. At 900 K they hold only for a perfect crystal, since a real one's defects can outnumber so few carriers. At 300 and 600 K the gap is too wide for the sums to give them.", "The highest power factor is sought among the dopings of 10¹⁷ to 10²¹ per cm³ that give the coefficient the carriers' own sign, and leave the Fermi level within 0.5 eV of the gap. At 300 K it is still rising at one of those limits. At 300 and 600 K its coefficient is under 100 μV/K in size, so the carriers' own conduction of heat would leave a poor thermoelectric."], "on_the_method": {"known_error": "In our only tests with gaps over 1 eV in r²SCAN, on three oxides and TiCoSb, whose gaps reach 2.2 eV, it fell short of all 14 measured coefficients, typically by a third."}}, "run_times": {"this_property": ["r²SCAN single point, 2 runs (6 atoms): 9 s (50 k-points) and 12 s (200 k-points) on 4 vCPUs (AMD EPYC).", "r²SCAN single point with band energies, 2 runs (6 atoms, 50 k-points): 8 s (bands at 32 k-points) and 22 s (bands at 103 k-points) on 4 vCPUs (AMD EPYC).", "r²SCAN+SOC single point with band energies, 7 runs (6 atoms, 50 k-points): from 12 s (bands at 16 k-points) to 35 s (bands at 114 k-points) on 16 vCPUs (AMD EPYC), summing to 2.8 min.", "r²SCAN+SOC single point with band energies, 2 runs (6 atoms, 50 k-points): 27 s (bands at 4 k-points) and 31 s (bands at 11 k-points) on 4 vCPUs (AMD EPYC).", "Gaussian-process model of a hybrid's correction to the bands, 3 runs: 2 s each on 4 vCPUs (AMD EPYC), summing to 6 s.", "HSE06+SOC single point with band energies, 2 runs (6 atoms, 24 k-points, light settings): 3.0 min (bands at 16 k-points) and 3.3 min (bands at 20 k-points) on 16 vCPUs (AMD EPYC).", "BoltzTraP2, band interpolation and Boltzmann transport (6 atoms, 12 bands, 432 irreducible k-points): 28 s on 4 vCPUs (AMD EPYC).", "BoltzTraP2, band interpolation and search for valleys (6 atoms, 12 bands, 432 irreducible k-points): 21 s on 4 vCPUs (AMD EPYC).", "Together these used 2.6 vCPU-hours."]}}